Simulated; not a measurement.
{"formula": "OsO2", "space_group": "P4_2/mnm", "property": "band gap", "method": {"name": "HSE06, without phonons or spin–orbit coupling, but for the values that name the coupling", "program": "dft", "known_error": "In our tests HSE06 closed several narrow gaps, of up to 0.3 eV, and an optical one of 0.75 eV. A zero can also be false where the real crystal has a lower symmetry."}, "notes": ["The calculation keeps the crystal's symmetry, so it could miss a gap that needs orbitals or charges to order, or atoms to pair."], "structure": {"cell": {"a": 4.466, "c": 3.193}, "sites": [["Os", "2a", 0, 0, 0], ["O", "4f", 0.3081, 0.3081, 0]], "relaxed_in": "r²SCAN", "starting_structure": "a measured one from the Crystallography Open Database"}, "values": {"band_gap_eV": 0.0, "band_gap_with_spin_orbit_eV": 0.0}, "ground_state": {"method": "r²SCAN", "program": "dft", "energy_above_hull_meV_per_atom": 0, "band_gap_eV": 0.0, "band_gap_with_spin_orbit_eV": 0.0, "magnetic_order": "none"}, "notes_on_the_results": {"notes": ["When HSE06 is made self-consistent with spin–orbit coupling, there is still no gap."]}, "run_times": {"this_property": ["HSE06 single point with band energies (6 atoms, 250 k-points, bands at 5 k-points): 18 s on 16 vCPUs (AMD EPYC).", "HSE06 single point (6 atoms, 250 k-points): 18 s on 16 vCPUs (Intel Xeon).", "r²SCAN+SOC single point with band energies (6 atoms, 432 k-points, with a search for the band edges over many further k-points): 7 s on 16 vCPUs (AMD EPYC).", "HSE06+SOC single point with band energies (6 atoms, 250 k-points, bands at 1 k-point): 72 s on 16 vCPUs (AMD EPYC).", "Together these used 31 vCPU-minutes."]}}